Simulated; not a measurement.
{"formula": "Tl2TeI2Br4", "space_group": "I4/m", "property": "effective masses", "method": {"name": "r²SCAN+rVV10 without spin–orbit coupling or phonons, as the bare bands' conductivity masses, averaged over each edge's carriers at 300 K", "program": "The DFT code and BoltzTraP2 26.3.1", "known_error": "In our tests against HSE06 with spin–orbit coupling, r²SCAN's mean masses were 8% off for the electrons of 12 semiconductors and 13% off for the holes of nine, which were mostly too light."}, "notes": ["A carrier's mass is the harmonic mean over directions.", "The distance to the next band is the least at one k-point, among the states within 0.1 eV of the edge.", "Spin–orbit coupling on its heavy atoms can change the masses markedly.", "Coordinates of k are in the reciprocal axes of the conventional cell.", "The remaining notes are on the crystal's structure and ground state.", "Without spin–orbit coupling, the gap in r²SCAN+rVV10 of a halide of Tl or Pb is typically about 10% too narrow."], "values": {"electron_mass_mₑ": 0.64, "electron_masses_by_direction_mₑ": {"in the ab plane": 0.93, "along c": 0.39}, "electron_density_of_states_mass_mₑ": 1.9, "effective_density_of_conduction_states_at_300_K_per_cm3": 6.7e+19, "conduction_bottom_at": "zone-boundary point k = (0.5, 0, 0.5)", "distance_to_the_next_conduction_band_eV": 0.74, "hole_mass_mₑ": 1.9, "hole_masses_by_direction_mₑ": {"in the ab plane": 2.1, "along c": 1.7}, "hole_density_of_states_mass_mₑ": 2.4, "effective_density_of_valence_states_at_300_K_per_cm3": 9.6e+19, "valence_top_at": "zone-boundary point k = (0, 0, 1)", "distance_to_the_next_valence_band_eV": 0.59}, "structure": {"cell": {"a": 7.349, "c": 11.533}, "sites": [["Tl", "4d", 0, 0.5, 0.25], ["Te", "2a", 0, 0, 0], ["I", "4e", 0, 0, 0.2553], ["Br", "8h", 0.1905, 0.3158, 0]], "relaxed_in": "r²SCAN+rVV10", "starting_structure": "a calculated one, made by putting other elements into a structure from the Materials Project or the Crystallography Open Database and relaxing it with the learned potential PET-OMat"}, "ground_state": {"method": "r²SCAN+rVV10", "program": "dft", "energy_above_hull_meV_per_atom": 5, "magnetic_order": "none"}, "run_times": {"this_property": ["r²SCAN+rVV10 single point with band energies, 2 runs (9 atoms, 3×3×3 k-mesh): 4 s (bands at 1 k-point) and 6 s (bands at 34 k-points) on 4 vCPUs (AMD EPYC).", "r²SCAN+rVV10 single point with band energies, 5 runs (9 atoms, 3×3×3 k-mesh): from 6 s (bands at 167 k-points) to 16 s (bands at 320 k-points) on 16 vCPUs, summing to 64 s.", "BoltzTraP2, band interpolation and Boltzmann transport (9 atoms, 4 bands, 665 irreducible k-points): 16 s on 4 vCPUs (Intel Xeon).", "Together these used 19 vCPU-minutes."]}}